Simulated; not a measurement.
{"formula": "Mn8O21", "space_group": "P-1", "property": "orbital make-up of the electronic states", "method": {"name": "r²SCAN+U (U = 1.7 eV on Mn), with Löwdin's projections of the states", "program": "our DFT code", "known_error": "In our tests on eleven compounds of Cr to Ni, VASP's U, which acts on other orbitals than our DFT code's, gave the d states 1 to 9 points more of the valence edge, in one made the lowest empty state another band's, and moved the d states' centre up by up to 0.4 eV and the anion's p down by up to 0.6 in the five where those were compared, while another choice of orbitals often changes a share by 10 to 60% of itself."}, "notes": ["Our DFT code projects the states on free atoms' orbitals, made orthogonal by Löwdin's method, and our own script averages over energy, so counts and shares are approximate.", "A shell's centre is the mean energy of the middle 80% of its filled states, over all its element's atoms, and its marks are the means around their 10% and 90% points. Its count includes its share of the bonds, so a formally empty shell has one too.", "What a shell has below the lowest energy that is counted, as in the 2s bands of N, O and F, is left out, so its count can be short.", "Energies are from the valence-band top, and states are counted down to −12 eV. A shell may have gaps between its marks, so its centre is a mean and needn't be a level. Weight in a distant band can pull a mark far out, and the centre too.", "The U lowers the filled states of the shell that it acts on and raises the empty ones, so these figures depend on its size.", "The shares of the highest filled and the lowest empty state are means over any states that are degenerate with them. Those within 0.3 eV can differ, since a flatter band nearby can outweigh that state.", "The rest of the states lies in shells that aren't named, such as most elements' outer s, or in no orbital, as between the atoms. Most metals' empty p shells aren't projected on, so their neighbours' counts and shares take in part of that weight.", "The remaining notes are on the crystal's structure and ground state.", "In our tests on oxides, the gap in r²SCAN with a U missed measured ones by 0.5 eV on average, and was about as often too wide as too narrow.", "r²SCAN+U can choose the wrong magnetic order, or give one to a crystal that really has none."], "caution": "The crystal's structure or ground state is in some doubt; see the notes after the results.", "values": {"filled_shells": {"Mn 3d": {"electrons_per_atom": 4.8, "centre_eV": -4.8, "lower_mark_eV": -6.4, "upper_mark_eV": -1.7}, "O 2p": {"electrons_per_atom": 4.6, "centre_eV": -3.51, "lower_mark_eV": -6.0, "upper_mark_eV": -1.3}}, "shares_within_0.3_eV_of_the_valence_band_top_percent": {"O 2p": 59, "Mn 3d": 38, "the rest": 3}, "shares_within_0.3_eV_of_the_conduction_band_bottom_percent": {"O 2p": 50, "Mn 3d": 47, "the rest": 3}, "shares_of_the_highest_filled_state_percent": {"O 2p": 61, "Mn 3d": 36, "the rest": 3}, "shares_of_the_lowest_empty_state_percent": {"O 2p": 54, "Mn 3d": 44, "the rest": 2}}, "structure": {"cell": {"a": 5.181, "b": 6.41, "c": 12.038, "alpha": 74.06, "beta": 86.98, "gamma": 79.98}, "sites": [["Mn", "2i", 0.2105, 0.6357, 0.7416], ["Mn", "2i", 0.1859, 0.7708, 0.3849], ["Mn", "2i", 0.226, 0.8005, 0.9623], ["Mn", "2i", 0.3176, 0.2186, 0.4393], ["O", "1a", 0, 0, 0], ["O", "2i", -0.0113, 0.2654, 0.377], ["O", "2i", 0.0748, 0.7807, 0.8403], ["O", "2i", 0.1267, 0.1628, 0.5921], ["O", "2i", 0.2418, 0.3808, 0.7921], ["O", "2i", 0.2588, 0.8215, 0.2551], ["O", "2i", 0.2465, 0.5765, 0.0574], ["O", "2i", 0.2894, 0.5051, 0.4498], ["O", "2i", 0.3693, 0.8987, 0.4565], ["O", "2i", 0.5024, 0.7317, 0.6981], ["O", "2i", 0.4918, 0.8815, 0.9231]], "relaxed_in": "r²SCAN+U (U = 1.7 eV on Mn)", "starting_structure": "a guess, made by putting other elements into another crystal's structure, and relaxing or resizing it with learned potentials"}, "ground_state": {"method": "r²SCAN+U", "program": "our DFT code", "energy_above_hull_meV_per_atom": 421, "magnetic_order": "antiferromagnetic"}, "notes_on_the_results": {"notes": ["The remaining notes are on the crystal's structure and ground state.", "The crystal's relaxation moved far from the starting structure.", "The electrons with a U may settle in several states, and this is the lowest that a search found in this cell."]}, "run_times": {"this_property": ["Our DFT code, r²SCAN+U single point with density of states (58 atoms, 54 k-points, 275-point k-mesh for the density of states, spin-polarised): 11 min on 16 vCPUs (AMD EPYC)."]}}